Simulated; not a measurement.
{"formula": "WMoS4", "space_group": "Amm2", "property": "orbital make-up of the electronic states", "method": {"name": "r²SCAN+rVV10, with Löwdin's projections of the states", "program": "our DFT code", "known_error": "In our tests on 61 crystals, our DFT code and VASP agreed within 0.05 eV on a centre and 1 point on a share nine times in ten, but another choice of orbitals often changes a share by 10 to 60% of itself, and typically moves a centre by 0.1 eV, or by 0.3 for an early metal's d and 0.7 for a metal's p."}, "notes": ["Our DFT code projects the states on free atoms' orbitals, made orthogonal by Löwdin's method, and our own script averages over energy, so counts and shares are approximate.", "A shell's centre is the mean energy of the middle 80% of its filled states, over all its element's atoms, and its marks are the means around their 10% and 90% points. Its count includes its share of the bonds, so a formally empty shell has one too.", "Energies are from the valence-band top, and states are counted down to −17 eV. A shell may have gaps between its marks, so its centre is a mean and needn't be a level. Weight in a distant band can pull a mark far out, and the centre too.", "The shares of the highest filled and the lowest empty state are means over any states that are degenerate with them. Those within 0.3 eV can differ, since a flatter band nearby can outweigh that state.", "The rest of the states lies in shells that aren't named, such as most elements' outer s, or in no orbital, as between the atoms. Most metals' empty p shells aren't projected on, so their neighbours' counts and shares take in part of that weight.", "These states are calculated without spin–orbit coupling, which would split W 5d.", "The remaining notes are on the crystal's structure and ground state.", "The gap in r²SCAN+rVV10 is typically 20 to 30% too narrow, by our tests."], "caution": "The crystal's structure or ground state is in some doubt; see the notes after the results.", "structure": {"cell": {"a": 3.179, "b": 12.642, "c": 5.488}, "sites": [["W", "2a", 0, 0, 0], ["Mo", "2b", 0.5, 0, 0.4978], ["S", "4d", 0, 0.1233, 0.3319], ["S", "4e", 0.5, 0.1231, 0.8329]], "relaxed_in": "r²SCAN+rVV10", "starting_structure": "a calculated one from the Open Quantum Materials Database"}, "values": {"filled_shells": {"W 5d": {"electrons_per_atom": 4.9, "centre_eV": null, "lower_mark_eV": null, "upper_mark_eV": -1.2}, "Mo 4d": {"electrons_per_atom": 5.2, "centre_eV": -3.67, "lower_mark_eV": null, "upper_mark_eV": -1.2}, "S 3p": {"electrons_per_atom": 4.3, "centre_eV": -4.04, "lower_mark_eV": -6.4, "upper_mark_eV": -1.9}}, "shares_within_0.3_eV_of_the_valence_band_top_percent": {"S 3p": 34, "Mo 4d": 33, "W 5d": 26, "the rest": 7}, "shares_within_0.3_eV_of_the_conduction_band_bottom_percent": {"Mo 4d": 42, "S 3p": 30, "W 5d": 20, "the rest": 8}, "shares_of_the_highest_filled_state_percent": {"Mo 4d": 35, "S 3p": 33, "W 5d": 26, "the rest": 7}, "shares_of_the_lowest_empty_state_percent": {"Mo 4d": 48, "S 3p": 27, "W 5d": 17, "the rest": 9}}, "ground_state": {"method": "r²SCAN+rVV10", "program": "our DFT code", "energy_above_hull_meV_per_atom": 3, "magnetic_order": "none"}, "notes_on_the_results": {"notes": ["Part of W 5d lies far down, among the s bands, which pull its lower mark down to −9.6 eV, and can pull its centre too, which comes out at −3.93 eV, so neither is given as a value.", "Part of Mo 4d lies far down, among the s bands, which pull its lower mark down to −9.0 eV, so that isn't given as a value.", "The remaining notes are on the crystal's structure and ground state.", "The crystal's relaxation moved far from the starting structure."]}, "run_times": {"this_property": ["Our DFT code, r²SCAN+rVV10 single point with density of states (6 atoms, 200 k-points, 2,057-point k-mesh for the density of states): 12 s on 16 vCPUs (AMD EPYC)."]}}